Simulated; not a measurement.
{"formula": "Y2SiBr2", "space_group": "R-3m", "property": "effective masses", "method": {"name": "r²SCAN+rVV10 without spin–orbit coupling or phonons, as the bare bands' conductivity masses, averaged over each edge's carriers at 300 K", "program": "The DFT code and BoltzTraP2 26.3.1"}, "notes": ["A carrier's mass is the harmonic mean over directions.", "The distance to the next band is the least at one k-point, among the states within 0.1 eV of the edge.", "Spin–orbit coupling splits a degenerate valence top, and can make the holes' density-of-states mass lighter.", "Values are capped at 50 mₑ. A heavier mass is only rough, and the interpolation's noise can make it far too light.", "Coordinates of k are in the reciprocal axes of the conventional cell."], "caution": "Some of these results are doubtful; see the notes after them.", "structure": {"cell": {"a": 4.1, "c": 29.383}, "sites": [["Y", "6c", 0, 0, 0.3875], ["Si", "3a", 0, 0, 0], ["Br", "6c", 0, 0, 0.2194]], "relaxed_in": "r²SCAN+rVV10", "starting_structure": "a calculated one, made by putting other elements into a structure from the Materials Project or the Crystallography Open Database and relaxing it with the learned potential PET-OMat"}, "values": {"electron_mass_mₑ": 0.33, "electron_masses_by_direction_mₑ": {"in the ab plane": 0.22, "along c": "over 50"}, "electron_density_of_states_mass_mₑ": 2.7, "effective_density_of_conduction_states_at_300_K_per_cm3": 1.1e+20, "conduction_bottom_at": "zone-boundary point k = (0.5, 0, 0.5)", "distance_to_the_next_conduction_band_eV": 2.37, "hole_mass_mₑ": 1.0, "hole_masses_by_direction_mₑ": {"in the ab plane": 0.71, "along c": 18}, "hole_density_of_states_mass_mₑ": 2.4, "effective_density_of_valence_states_at_300_K_per_cm3": 9.3e+19, "valence_top_at": "Γ", "distance_to_the_next_valence_band_eV": 0.0}, "ground_state": {"method": "r²SCAN+rVV10", "program": "dft", "energy_above_hull_meV_per_atom": 0, "magnetic_order": "none"}, "notes_on_the_results": {"notes": ["Electrons, whose edge lies at the zone-boundary point k = (0.5, 0, 0.5): 0.22 mₑ in the ab plane and 1200 along c, with a harmonic mean of 0.33. Their density-of-states mass, with all bands and valleys, is 2.70 mₑ. At the edge's own wavevector, the next band lies 2.44 eV higher. Among the states within 0.1 eV of the edge, that vertical distance falls to about 2.37 eV.", "Two bands meet at the valence top, to within 5 meV.", "The gap of these bands, 0.21 eV, is well under HSE06's with spin–orbit coupling, 0.39, so a light band's mass is probably too light.", "The remaining notes are on the crystal's structure and ground state.", "In r²SCAN+rVV10, a gap as narrow as this crystal's is often half the real one, or less."], "on_the_method": {"known_error": "These bands' gap is far from HSE06's, which our tests don't cover, and a light band's mass can then be off by a factor of two or more."}}, "run_times": {"this_property": ["r²SCAN+rVV10 single point with band energies (5 atoms, 200 k-points, bands at 49 k-points): 9 s on 4 vCPUs (Intel Xeon).", "r²SCAN+rVV10 single point with band energies, 5 runs (5 atoms, 200 k-points): from 6 s (bands at 251 k-points) to 8 s (bands at 320 k-points) on 16 vCPUs (Intel Xeon), summing to 35 s.", "BoltzTraP2, band interpolation and Boltzmann transport (5 atoms, 3 bands, 708 irreducible k-points): 40 s on 4 vCPUs (AMD EPYC).", "Together these used 13 vCPU-minutes."]}}